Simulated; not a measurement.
{"formula": "C28H32ClCuN8S4", "space_group": "I-4", "property": "refractive index and optical absorption", "method": {"name": "r²SCAN+rVV10 by independent particles, moved to HSE06's gap, without excitons, local fields, phonons or spin–orbit coupling", "program": "dft", "known_error": "In our tests on three crystals of molecules or rare-gas atoms the refractive index was 6 to 9% too high, partly because their relaxed cells are denser than the measured ones."}, "notes": ["The onsets rest on HSE06's gap, which is too narrow in such crystals, and leave out excitons, which lower a real edge and so take back much of that error, or reverse it. In our two tests, that gap lay 0.3 and 0.4 eV above the measured edge of absorption.", "Coordinates of k are in the reciprocal axes of the conventional cell.", "The remaining notes are on the crystal's structure and ground state.", "r²SCAN+rVV10 puts Cu's and Ag's filled d levels too high, so such a compound's gap is typically 0.6 to 1.1 eV too narrow, and can close."], "structure": {"cell": {"a": 11.252, "c": 12.673}, "sites": [["N", "8g", 0.0558, 0.1465, 0.7885], ["N", "8g", 0.1337, 0.7414, 0.2421], ["H", "8g", 0.0134, 0.8908, 0.8292], ["H", "8g", 0.0481, 0.628, 0.4348], ["H", "8g", 0.0551, 0.6152, 0.9523], ["H", "8g", 0.0907, 0.6624, 0.2309], ["H", "8g", 0.1153, 0.9094, 0.6567], ["H", "8g", 0.1674, 0.8041, 0.4926], ["H", "8g", 0.1915, 0.7472, 0.3028], ["H", "8g", 0.1576, 0.3481, 0.7187], ["Cu", "2a", 0, 0, 0], ["C", "8g", 0.0278, 0.6736, 0.508], ["C", "8g", 0.0276, 0.2101, 0.6955], ["C", "8g", 0.0658, 0.8311, 0.6329], ["C", "8g", 0.0642, 0.3679, 0.5716], ["C", "8g", 0.094, 0.7718, 0.54], ["C", "8g", 0.1002, 0.8368, 0.1885], ["C", "8g", 0.0905, 0.3118, 0.6664], ["S", "8g", 0.0054, 0.1755, 0.0914], ["Cl", "2c", 0, 0.5, 0.25]], "relaxed_in": "r²SCAN+rVV10", "starting_structure": "a measured one from the Crystallography Open Database"}, "values": {"refractive_index_at_long_wavelengths": 1.79, "electronic_permittivity": 3.2, "refractive_index_at_589_nm": 1.84, "refractive_index_at_589_nm_by_polarisation": {"across c": 1.82, "along c": 1.88}, "birefringence_at_long_wavelengths": 0.05, "birefringence_at_589_nm": 0.064, "abbe_number": 21, "onset_of_direct_absorption_at_1_per_μm_eV": 3.84, "onset_above_band_gap_eV": 0.05, "onset_of_direct_absorption_at_10_per_μm_eV": 3.88, "direct_absorption_at_589_nm_per_μm": 0, "efficiency_of_an_ideal_solar_cell_0.5_μm_thick_by_direct_absorption_percent": 0.2}, "ground_state": {"method": "r²SCAN+rVV10", "program": "dft", "energy_above_hull_meV_per_atom": 162, "magnetic_order": "none"}, "notes_on_the_results": {"notes": ["Every transition is moved up by 1.08 eV, which makes the least direct gap 3.84 eV, as in HSE06. The band gap in HSE06 is 3.79 eV, and without phonons nothing is absorbed between the two.", "The transition across r²SCAN+rVV10's least direct gap, at a point near k = (0, 0, 0.48), is forbidden or nearly so: its Kane energy 2|p|²/m is under 0.01 eV. The first transition at that point whose mean Kane energy is 1 eV or more lies 1.55 eV higher. But absorption is strong just above that gap, so the transition across the least direct gap doesn't describe the edge.", "Up to 11 eV, the mean ε₂, smoothed by 0.1 eV, has 6 peaks, of which the lowest in energy and the most prominent are 0.96 at 4.0 eV, 0.94 at 4.6 eV, 4.1 at 5.5 eV and 3.7 at 6.5 eV.", "The remaining notes are on the crystal's structure and ground state.", "Its volume ends 5% smaller than in the measured structure from which it began. The calculation leaves out thermal and zero-point expansion."]}, "run_times": {"this_property": ["HSE06 single point with band energies (74 atoms, 16 k-points, bands at 4 k-points): 66 s on 32 vCPUs (Intel Xeon).", "r²SCAN+rVV10 single point with independent-particle optics (74 atoms, 3×3×3 k-mesh, 305 bands, k·p interpolation between the k-points): 87 s on 16 vCPUs (Intel Xeon).", "r²SCAN+rVV10 single point with independent-particle optics (74 atoms, 3×3×3 k-mesh, 1 k-point for the optics, 106 empty bands): 48 s on 16 vCPUs (Intel Xeon).", "Together these used 71 vCPU-minutes."]}}